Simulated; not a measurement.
{"formula": "HfNb2Co9", "space_group": "R-3m", "property": "plasma frequency and Fermi velocity", "method": {"name": "r²SCAN", "program": "The DFT code and BoltzTraP2 26.3.1", "known_error": "In our tests on 28 metals, its plasma frequencies missed the measured ones by 13% in the median and were mostly too high, most of all in the magnets Fe and FeSn, at 1.7 and 2.6 times the measured."}, "notes": ["BoltzTraP2 interpolated the bands from 1030 irreducible k-points. The sums over the Fermi surface are at 300 K, without spin–orbit coupling. The plasma frequency is Drude's, unscreened. All electrons are taken to have one mean free path λ, which isn't calculated. Correlations that make electrons heavier are left out.", "These are the figures of the magnetic order that is given, and can change much with that order.", "The remaining notes are on the crystal's structure and ground state.", "r²SCAN puts the magnetic metals Cr, Fe and Co too low in energy beside many of their compounds, so one that has been made can seem unstable, most of all where that element is among its competing phases.", "r²SCAN can give a metal moments that are too large, or that the real one lacks, and can choose the wrong order."], "values": {"plasma_frequency_eV": 2.69, "rms_fermi_velocity_1e5_m_per_s": 1.84, "resistivity_times_mean_free_path_1e-16_ohm_m2": 14.5, "lowest_plasma_frequency_eV": 2.5, "highest_plasma_frequency_eV": 2.78, "resistivity_times_mean_free_path_along_best_axis_1e-16_ohm_m2": 13.7, "resistivity_times_mean_free_path_along_worst_axis_1e-16_ohm_m2": 16.7, "spin_polarisation_of_current_percent": 25}, "structure": {"cell": {"a": 4.754, "c": 23.519}, "sites": [["Hf", "3a", 0, 0, 0], ["Nb", "6c", 0, 0, 0.1436], ["Co", "3b", 0, 0, 0.5], ["Co", "6c", 0, 0, 0.3327], ["Co", "18h", 0.1663, 0.8337, 0.2493]], "relaxed_in": "r²SCAN", "starting_structure": "a calculated one from the Alexandria database"}, "ground_state": {"method": "r²SCAN", "program": "dft", "energy_above_hull_meV_per_atom": 53, "magnetic_order": "ferromagnetic"}, "notes_on_the_results": {"notes": ["The plasma frequency is 2.78 eV in the ab plane and 2.50 along c, with a root mean square of 2.69.", "The resistivity times λ is 13.7 × 10⁻¹⁶ Ω m² in the ab plane and 16.7 along c, with a harmonic mean of 14.5.", "The mean plasma frequency is 2.13 eV for the majority spin and 1.64 eV for the minority spin, which add in squares. In these sums the two spins have 0.31 and 0.73 states per eV and atom, with root-mean-square velocities of 2.65 and 1.35 × 10⁵ m/s. With one relaxation time, the current's spin polarisation is 25%, in favour of the majority spin."]}, "run_times": {"this_property": ["r²SCAN single point with band energies, 10 runs (12 atoms, 784 k-points, spin-polarised): from 19 s (bands at 58 k-points) to 93 s (bands at 344 k-points) on 16 vCPUs, summing to 7.3 min.", "BoltzTraP2, band interpolation and Boltzmann transport, 4 runs (12 atoms, 25 bands): from 7 s (144 irreducible k-points) to 19 s (1,030 irreducible k-points) on 4 vCPUs (AMD EPYC), summing to 46 s.", "Together these used 2.0 vCPU-hours."]}}